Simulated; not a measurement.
{"formula": "EuTi(PO4)2", "space_group": "C2", "property": "relaxed structure and formation energy", "method": {"name": "r²SCAN", "program": "dft", "known_error": "On oxides and halides in our tests, it missed measured formation enthalpies by 0.07 eV per atom and volumes by 1% on average. Its competing phases and elements may have used any of our builds. Put on one zero, their energies agreed within 0.13 meV per atom in nine of ten, but about one magnetic run in fifty ended in another state."}, "notes": ["A learned potential took the relaxation's first steps, and DFT finished it. No distortion of lower symmetry was looked for, except any that an order of spins or orbitals brings, so the crystal may be unstable against one.", "The hull is built from a list of measured and predicted phases of these elements, in the same method. Most of those were relaxed by a learned potential and then loosely by DFT, which in a few left the potential's cell as it was.", "In our tests the cohesive energies of 22 transition metals missed by 0.4 eV per atom on average, and a compound carries its elements' errors in proportion.", "A label such as O1 counts that element's sites, in the structure's order.", "r²SCAN can make the volume of a compound of divalent Eu 5% too small.", "r²SCAN can choose the wrong magnetic order in a metal."], "caution": "Some of these results are doubtful; see the notes after them.", "values": {"formation_energy_eV_per_atom": -2.941, "energy_above_hull_meV_per_atom": 6, "cohesive_energy_eV_per_atom": 5.97, "band_gap_eV": 0.0, "states_at_fermi_level_per_eV_per_atom": 0.35, "unenhanced_sommerfeld_coefficient_mJ_per_K2_per_mol_of_atoms": 0.82, "density_g_per_cm3": 4.27, "volume_Å3_per_atom": 12.63, "magnetic_order": "ferromagnetic", "kind_of_order_is_decided_in_this_method": false, "net_moment_μB_per_formula_unit": 7.0, "dimensions_of_bonding": 3, "is_polar": true, "nearest_neighbours_Å": {"P–O": 1.52, "Ti–O": 1.89, "Eu–O": 2.51}, "neighbours": {"Eu": "8 O at 2.51 to 2.84 Å [2 more O at 3.40 Å]", "Ti": "6 O (2 at 1.89, 2 at 1.99 and 2 at 2.03 Å) [TiO₆ octahedron, angles 85 to 99°]", "P": "4 O (1 at 1.52, 1 at 1.53 and 2 at 1.55 Å)", "O1 and O2": "1 P at 1.55 Å, 1 Ti at 1.99 to 2.03 Å (P–O–Ti 134°) and 1 Eu at 2.51 to 2.58 Å", "O3": "1 P at 1.52 Å and 2 Eu at 2.54 and 2.84 Å", "O4": "1 P at 1.53 Å and 1 Ti at 1.89 Å (P–O–Ti 145°)"}, "shortest_distances_of_other_pairs_Å": {"Eu–Ti": 3.61}, "lowest_mixture_of_other_formulas": [{"formula": "Eu2TiO(PO4)2", "space_group": "C2/c", "share_of_atoms": 0.583, "formation_energy_eV_per_atom": -3.082, "structure_is_by_analogy": true}, {"formula": "TiP2O7", "space_group": "P2_1/c", "share_of_atoms": 0.417, "formation_energy_eV_per_atom": -2.691, "structure_is_by_analogy": true}], "energy_above_that_mixture_meV_per_atom": -22}, "structure": {"cell": {"a": 8.033, "b": 5.238, "c": 7.216, "beta": 93.28}, "sites": [["Eu", "2a", 0, 0, 0], ["Ti", "2b", 0, 0.9664, 0.5], ["P", "4c", 0.1342, 0.4634, 0.277], ["O", "4c", 0.0164, 0.2325, 0.3042], ["O", "4c", 0.0347, 0.7155, 0.2913], ["O", "4c", 0.2002, 0.436, 0.0854], ["O", "4c", 0.2319, 0.9586, 0.5636]], "relaxed_in": "r²SCAN", "before_relaxation": {"source": "a calculated one from the Open Quantum Materials Database", "space_group": "C2", "cell": {"a": 7.959, "b": 5.191, "c": 7.073, "beta": 92.72}, "sites": [["Eu", "2a", 0, 0, 0], ["Ti", "2b", 0, 0.9643, 0.5], ["P", "4c", 0.1341, 0.4614, 0.271], ["O", "4c", 0.0128, 0.2307, 0.303], ["O", "4c", 0.0333, 0.7165, 0.2885], ["O", "4c", 0.2012, 0.4316, 0.0761], ["O", "4c", 0.2333, 0.9558, 0.5623]]}}, "notes_on_the_results": {"notes": ["The states at the Fermi level are averaged over about 0.1 eV. Its bands overlap so little that this average may be what gives it most of them, so they and the Sommerfeld coefficient are only rough.", "Through its 8 O, Eu shares edges with 2 Ti and 2 P, and corners with 4 Eu and 4 P. Through its 6 O, Ti shares edges with 2 Eu, and corners with 6 P. Through its 4 O, P shares an edge with 1 Eu, and corners with 2 Eu and 3 Ti.", "The formation energy is relative to distorted bcc Eu (antiferromagnetic in r²SCAN), ω-Ti (lower in r²SCAN than its usual form), black P (measured enthalpies usually start from red P or else from white P, which lies higher) and O₂ molecules.", "The crystal lies 6 meV per atom above another structure of this formula, one built by analogy with a form of SrTiP₂O₈, in space group C2/c. That structure has a formation energy of −2.947 eV per atom and 12.7 Å³ per atom, and is listed with 24 atoms in its primitive cell. On its own mesh of k-points, that structure's gap is zero in r²SCAN (a full calculation may find another magnetic order, and a gap that differs by about 1 eV).", "The magnetic order is undecided, since the lowest states are too close to rank with confidence.", "Any gap is under 0.05 eV, as the valence and conduction bands touch or nearly do. r²SCAN puts europium's filled 4f states too high, which often closes a gap, and then makes its magnetic order unreliable. In that functional the crystal's electrons nearly fill whole bands, so the real one may well be a semiconductor."]}, "run_times": {"relaxation_and_ground_state": ["The learned potential PET-OMat, first guess at the structure, which DFT may not use (12 atoms): 8 s on 4 vCPUs (Intel Xeon).", "r²SCAN single point (12 atoms, 64 k-points, spin-polarised): 27 s on 4 vCPUs (Intel Xeon).", "r²SCAN single point, 9 runs (spin-polarised): from 14 s (12 atoms, 192 k-points, light settings) to 2.8 min (48 atoms, 48 k-points, light settings) on 16 vCPUs, summing to 7.1 min.", "r²SCAN relaxation (12 atoms, 288 k-points, spin-polarised, 7 steps): 45 s on 16 vCPUs (Intel Xeon).", "r²SCAN single point, 2 runs (24 atoms, spin-polarised, light settings): 31 s (98 k-points) and 50 s (96 k-points) on 16 vCPUs (Intel Xeon).", "r²SCAN single point with band energies, 2 runs (12 atoms, 576 k-points, spin-polarised): 33 s (bands at 432 k-points) and 46 s (bands at 66 k-points) on 16 vCPUs.", "Together these used 2.8 vCPU-hours."]}}